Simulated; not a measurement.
{"formula": "WPd12Al3", "space_group": "P4/mmm", "property": "relaxed structure and formation energy", "method": {"name": "r²SCAN", "program": "dft", "known_error": "On alloys and other crystals with few anions or none in our tests, it missed measured formation enthalpies by 0.05 eV per atom and volumes by 1.5% on average. Its competing phases and elements may have used any of our builds. Put on one zero, their energies agreed within 0.13 meV per atom in nine of ten, but about one magnetic run in fifty ended in another state."}, "notes": ["A learned potential took the relaxation's first steps, and DFT finished it. No distortion of lower symmetry was looked for, except any that an order of spins or orbitals brings, so the crystal may be unstable against one.", "The values with spin–orbit coupling rest on a further run, with no atom moved. All the others leave it out.", "The hull is built from a list of measured and predicted phases of these elements, in the same method. Most of those were relaxed by a learned potential and then loosely by DFT, which in a few left the potential's cell as it was.", "In our tests the cohesive energies of 22 transition metals missed by 0.4 eV per atom on average, and a compound carries its elements' errors in proportion.", "The states at the Fermi level are averaged over about 0.1 eV.", "A label such as Pd1 counts that element's sites, in the structure's order.", "The formation energy is relative to bcc W, fcc Pd (ferromagnetic in r²SCAN, unlike the real metal; the moments lower that metal by about 10 meV per Pd atom) and fcc Al.", "Our list of phases has no other structure of this formula, so none was compared."], "values": {"formation_energy_eV_per_atom": -0.476, "energy_above_hull_meV_per_atom": 37, "cohesive_energy_eV_per_atom": 4.72, "band_gap_eV": 0.0, "states_at_fermi_level_per_eV_per_atom": 0.46, "unenhanced_sommerfeld_coefficient_mJ_per_K2_per_mol_of_atoms": 1.09, "density_g_per_cm3": 10.94, "volume_Å3_per_atom": 14.63, "magnetic_order": "none", "formation_energy_with_spin_orbit_eV_per_atom": -0.473, "band_gap_with_spin_orbit_eV": 0.0, "states_at_fermi_level_with_spin_orbit_per_eV_per_atom": 0.46, "dimensions_of_bonding": 3, "is_polar": false, "nearest_neighbours_Å": {"Pd–Al": 2.63, "Pd–Pd": 2.72, "W–Pd": 2.72}, "neighbours": {"W": "12 Pd (8 at 2.72 and 4 at 2.74 Å) [cuboctahedron]", "Pd1": "8 Pd at 2.72 Å and 4 W at 2.74 Å [cuboctahedron]", "Pd2 and Pd3": "4 Al at 2.74 to 2.75 Å and 8 Pd at 2.74 to 2.77 Å [cuboctahedron]", "Pd4": "2 W at 2.72 Å, 8 Pd (2 at 2.72, 4 at 2.74 and 2 at 2.76 Å) and 2 Al at 2.90 Å [cuboctahedron]", "Pd5": "4 Al (2 at 2.63 and 2 at 2.74 Å) and 8 Pd (6 at 2.74 and 2 at 2.77 Å) [cuboctahedron]", "Al1 and Al2": "12 Pd at 2.63 to 2.90 Å [cuboctahedron]"}, "shortest_distances_of_other_pairs_Å": {"Al–Al": 3.73, "W–W": 3.88}, "lowest_mixture_of_other_formulas": [{"formula": "Pd13Al5", "space_group": "C2/m", "share_of_atoms": 0.675, "formation_energy_eV_per_atom": -0.714, "structure_is_by_analogy": true}, {"formula": "WPd8", "space_group": "I4/mmm", "share_of_atoms": 0.295, "formation_energy_eV_per_atom": -0.107, "structure_is_from": "Alexandria"}, {"formula": "W", "share_of_atoms": 0.03}], "energy_above_that_mixture_meV_per_atom": 37}, "structure": {"cell": {"a": 3.876, "c": 15.573}, "sites": [["W", "1a", 0, 0, 0], ["Pd", "1c", 0.5, 0.5, 0], ["Pd", "1d", 0.5, 0.5, 0.5], ["Pd", "2h", 0.5, 0.5, 0.2482], ["Pd", "4i", 0, 0.5, 0.1221], ["Pd", "4i", 0, 0.5, 0.3754], ["Al", "1b", 0, 0, 0.5], ["Al", "2g", 0, 0, 0.2607]], "relaxed_in": "r²SCAN", "before_relaxation": {"source": "a calculated one from the Alexandria database", "space_group": "P4/mmm", "cell": {"a": 3.913, "c": 15.709}, "sites": [["W", "1a", 0, 0, 0], ["Pd", "1c", 0.5, 0.5, 0], ["Pd", "1d", 0.5, 0.5, 0.5], ["Pd", "2h", 0.5, 0.5, 0.2484], ["Pd", "4i", 0, 0.5, 0.1221], ["Pd", "4i", 0, 0.5, 0.3753], ["Al", "1b", 0, 0, 0.5], ["Al", "2g", 0, 0, 0.2603]]}}, "notes_on_the_results": {"notes": ["No lower state came from starting with parallel or opposed spins."]}, "run_times": {"relaxation_and_ground_state": ["The learned potential PET-MAD, first guess at the structure, which DFT may not use (16 atoms): 13 s on 4 vCPUs (AMD EPYC).", "r²SCAN single point, 5 runs (16 atoms): from 11 s (196 k-points, light settings) to 66 s (200 k-points, light settings) on 4 vCPUs, summing to 2.9 min.", "r²SCAN single point, 7 runs: from 9 s (16 atoms, 243 k-points, spin-polarised, light settings) to 26 s (32 atoms, 128 k-points, spin-polarised, light settings) on 16 vCPUs (AMD EPYC), summing to 2.0 min.", "r²SCAN relaxation (16 atoms, 196 k-points, 5 steps): 14 s on 16 vCPUs (AMD EPYC).", "r²SCAN single point with band energies (16 atoms, 196 k-points, bands at 111 k-points): 13 s on 16 vCPUs (AMD EPYC).", "r²SCAN single point with density of states (16 atoms, 98 k-points, 784-point k-mesh for the density of states): 11 s on 16 vCPUs (AMD EPYC).", "r²SCAN+SOC single point with density of states (16 atoms, 98 k-points, 784-point k-mesh for the density of states): 38 s on 16 vCPUs (AMD EPYC).", "Together these used 65 vCPU-minutes."]}}